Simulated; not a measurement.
{"formula": "ZrCoGa", "space_group": "P-62m", "property": "surface energy and work function", "of": {"face": "(1 0 -1 0)", "terminations": ["Ga, with Co at 0.42 Å beneath it as cut", "ZrCoGa, with Ga at 1.61 Å beneath it as cut"]}, "method": {"name": "r²SCAN on a slab", "program": "dft", "known_error": "In our r²SCAN tests on four faces of Fe and Ni, work functions were 0.25 to 1.0 eV too low, and Fe's mean surface energy matched measurement; other magnets' are untested."}, "notes": ["Those differ slightly, which adds to the error of any difference between the runs, and can by itself fail a check.", "The slab was started in the crystal's magnetic order, and no other was tried at the face.", "The surface stress is rough: in our test on one face of a metal, it went from 0.8 to 1.9 N/m with the mesh and the thickness.", "The moments are sizes, for each element's outermost atoms, however deep those lie. Each is within a sphere whose radius is about 0.4 of its atom's shortest bond, so a change in that bond at the face changes the value by that alone.", "The slab's two sides differ, so its energy and stress are their means, and any pair of numbers is in the order of the terminations.", "The slab is bare and stoichiometric. A learned potential (PET-OMat) chose its cut and starting positions, from which r²SCAN relaxed it, with its middle held. A reconstruction may have been missed, and no other thickness was tried.", "The remaining notes are on the crystal's structure and ground state.", "r²SCAN puts the magnetic metals Cr, Fe and Co too low in energy beside many of their compounds, so one that has been made can seem unstable, most of all where that element is among its competing phases.", "r²SCAN can give a metal moments that are too large, or that the real one lacks, and can choose the wrong order."], "caution": "The crystal's structure or ground state is in some doubt; see the notes after the results.", "values": {"mean_surface_energy_J_per_m2": 2.07, "work_function_eV": [4.56, 4.23], "mean_tensile_surface_stress_averaged_over_directions_N_per_m": 1.8, "outer_atoms_move_out_from_slab_middle_A": [{"Ga": 0.01}, {"Ga": 0.11, "Co": -0.1, "Zr": -0.14}], "moment_within_spheres_of_topmost_atoms_μB": [{"Co": 1.51}, {"Co": 1.31}], "their_moment_within_spheres_in_the_crystal_μB": [{"Co": 0.97}, {"Co": 0.95}]}, "structure": {"cell": {"a": 7.006, "c": 3.277}, "sites": [["Zr", "3f", 0.3998, 0, 0], ["Co", "1a", 0, 0, 0], ["Co", "2d", "1/3", "2/3", 0.5], ["Ga", "3g", 0.7348, 0, 0.5]], "relaxed_in": "r²SCAN", "starting_structure": "a calculated one from the Materials Project", "slab": {"atoms": 18, "thickness_A": 12.1, "surface_cell": {"a": 3.28, "b": 7.01, "gamma": 90.0}}}, "ground_state": {"method": "r²SCAN", "program": "dft", "energy_above_hull_meV_per_atom": 5, "magnetic_order": "ferrimagnetic", "kind_of_order_is_decided_in_this_method": false}, "notes_on_the_results": {"notes": ["The cut breaks 17.4 Zr–Ga (2.96 Å), 13.1 Co–Ga (2.48 to 2.60 Å) and 13.1 Zr–Co (2.70 to 2.80 Å) bonds per nm², for the two new faces together.", "Another cut of this face gives 2.12 J/m², as the mean of its two sides.", "Another cut of this face gives 2.1 J/m².", "The remaining notes are on the crystal's structure and ground state.", "The magnetic order is undecided, since most of the net moment is that of Co spins, alone or in chains or layers, on which the other spins' couplings largely cancel, and no order was obtained that differs only in that these alternate."]}, "run_times": {"this_property": ["The learned potential PET-OMat, first guess at the structure, which DFT may not use (9 atoms): 7 s on 4 vCPUs (Intel Xeon).", "The learned potential PET-OMat, screening and relaxations of candidate slabs, 3 runs (at most 96 atoms): from 48 s (1 face) to 2.7 min (10 faces) on 16 vCPUs, summing to 5.7 min.", "r²SCAN relaxation in a fixed cell (45 atoms, 25 k-points, spin-polarised, cell with vacuum, 8 steps): 11 min on 16 vCPUs (Intel Xeon 6975P-C).", "r²SCAN single point (45 atoms, 49 k-points, spin-polarised, cell with vacuum): 88 min on 16 vCPUs (Intel Xeon).", "r²SCAN single point (9 atoms, 1,615 k-points, spin-polarised): 15 min on 4 vCPUs (Intel Xeon Platinum 8488C).", "r²SCAN single point (9 atoms, 1,372 k-points, spin-polarised): 1.7 min on 16 vCPUs (AMD EPYC).", "r²SCAN relaxation in a fixed cell, 5 runs (spin-polarised, cell with vacuum): from 2.0 min (18 atoms, 66 k-points, 6 steps) to 13 min (72 atoms, 18 k-points, 8 steps) on 16 vCPUs (AMD EPYC), summing to 24 min.", "r²SCAN single point, 8 runs (spin-polarised): from 78 s (9 atoms, 1,496 k-points) to 14 min (72 atoms, 45 k-points, cell with vacuum) on 16 vCPUs (AMD EPYC), summing to 33 min.", "Together these used 44 vCPU-hours.", "These runs were for 6 cuts of its faces together."]}}